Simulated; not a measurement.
{"step": "SiH2Cl* → SiH2* + Cl*", "face": "NiSi(111)", "about": "Part of a network of reactions for the thermal atomic layer deposition of NiSi on itself. The slab was cut from the crystal at rev-vdW-DF2's lattice (a = 5.156, b = 3.364, c = 5.600 Å), and is 8.2 Å thick, with its lowest 57% of atoms held and Ni and Si outermost. In rev-vdW-DF2 it had the lowest surface energy, by only 1 to 3%, of 39 endings of 9 low-index faces that aren't polar, each in its smallest cell, at chemical potentials midway between those of the film's equilibria with its two neighbouring solids. In rev-vdW-DF2's tests of this slab with Cl, CO and an adatom, a finer k-mesh than the energies' moved an energy of adsorption by up to 0.01 eV (0.8%), a wider cell (where the site was the same) by 0.009 eV (0.7%), and more held layers by 0.03 eV (2.3%), where the percentages are of those energies' mean size.", "method": "Plane-wave PAW DFT in our DFT code. rev-vdW-DF2 made the structures and vibrations, from starts that learned potentials proposed, and r²SCAN+rVV10, optB88-vdW and RPBE are single points on those structures. optB88-vdW is close kin to rev-vdW-DF2, so their agreement shows little, and RPBE has no dispersion, so it binds large fragments too weakly. A star marks what is adsorbed. Each fragment is alone in its cell on a clean face, where a film that grows is crowded and rough. Energies are electronic, with no zero-point energy unless they say so. The slab is Ni42Si48, with its lowest 51 atoms held, in a cell of 1.16 nm² by 25 Å, with a dipole correction. Its k-mesh is 2×2 shifted for structures and 3×3 shifted for energies, which are extrapolated from a Gaussian smearing of 0.2 eV. Each energy had a search for lower electronic states. rev-vdW-DF2's also tested for a magnet, and the other methods have spin only where it found one. Wavenumbers are with the slab held still, so by the reduced mass the stretch of a bond to one of its atoms is too low, by up to about half where that atom is much the lighter. Reactants and products are each at their lowest found, and apart, from runs that aren't among those timed here. Atoms count as bonded within 1.22 times the sum of their covalent radii plus 0.1 Å, and hollows of different stacking aren't told apart.", "search": "The learned potential PET-MAD began 18 scans and 40 guesses with the bonds half made, and refined the lowest, which it also tried at 24 other places. Another learned potential climbed from 32 copies of the lowest tops. DFT tried 3 of the lowest paths, and a lower one may exist. Moves between sites and conformers are taken to be faster than the step. One calculator jumped between all these structures, which is the likely cause of any warning on its trajectory's energy.", "known_errors": ["Against 15 barriers of small molecules on Ru, Rh, Ir and NiAl, derived from measurements (three are those of functionals that match molecular beams, one of them RPBE), the mean absolute error was 0.41 eV (46% of the mean size) in rev-vdW-DF2, 0.50 (55%) in r²SCAN+rVV10, 0.35 (39%) in optB88-vdW and 0.16 (18%) in RPBE. On average rev-vdW-DF2 put the 7 from the gas 0.56 eV (77%) too low, the 5 splittings on the surface 0.29 eV (31%) too low and the 3 recombinations 0.28 eV (22%) too high. In rev-vdW-DF2, 29 differences between them of over 0.2 eV (0.87 on average) were 58% off, and 86% had the right sign. So rev-vdW-DF2 missed our pass mark (0.2 eV and 25%, with differences under 50% off and 85% right in sign). RPBE met it. Trends between faces are barely tested. No measured case had a halogen, a precursor or a large ligand, or was on Mo or a silicide.", "A random 162 steps were searched again on PET-MAD alone, about three times as hard and from another seed. In rev-vdW-DF2 its top was over 0.1 eV lower (about 14% of a typical barrier) in 24, and that much higher in 11. Only 10 of the lower ones were converged saddles that lead to the products, and those were at most 0.5 eV lower.", "As a test of the program alone, VASP made r²SCAN+rVV10 single points on the same structures for 1099 steps of smaller fragments without spin. Its barriers differed from our DFT code's by a mean 0.004 eV (0.6% of their mean size), and by at most 0.03."], "outcome": "The top is a saddle that was converged on DFT's forces, with a negative curvature along its mode. DFT relaxations from its two sides gave the structures before and after it. Those could stop at 0.05 eV/Å, so either may be a shelf and no true minimum.", "top_above_the_reactants_eV": {"rev-vdW-DF2": 0.37, "r²SCAN+rVV10": 0.36, "optB88-vdW": 0.46, "RPBE": 0.54, "range": "0.18 eV, 42% of their mean size (0.10 eV without RPBE)"}, "reaction_energy_eV": {"rev-vdW-DF2": -0.5, "r²SCAN+rVV10": -0.61, "optB88-vdW": -0.46, "RPBE": -0.47, "range": "0.15 eV, 29% of their mean size (0.15 eV without RPBE)", "signs": "agree"}, "rates": {"about": "By transition-state theory, at kT/h over the highest in free energy of the top and the two sides, with no tunnelling, diffusion or count of equivalent paths. Where two fragments meet, a constant is per site, and is to be multiplied by both coverages. The adsorbate's atoms vibrate harmonically on a rigid slab, with imaginary modes and those under 50 cm⁻¹ raised to that, which understates the entropy of what is loosely bound.", "°C": [200, 300, 400], "forward": {"rev-vdW-DF2_zero_point_change_to_the_top_eV": -0.03, "rev-vdW-DF2_prefactor_over_the_top_at_300_°C_per_s": "1.9e+12", "log10_rate_constant_per_s": {"rev-vdW-DF2": [8.7, 9.3, 9.8], "r²SCAN+rVV10": [8.8, 9.4, 9.9], "optB88-vdW": [7.8, 8.6, 9.2], "RPBE": [6.8, 7.8, 8.5], "range": [2.0, 1.6, 1.4], "range_without_RPBE": [1.0, 0.8, 0.7]}}, "backward": {"rev-vdW-DF2_zero_point_change_to_the_top_eV": -0.01, "rev-vdW-DF2_prefactor_over_the_top_at_300_°C_per_s": "6.1e+12", "log10_rate_constant_per_s": {"rev-vdW-DF2": [3.6, 5.2, 6.3], "r²SCAN+rVV10": [2.5, 4.3, 5.6], "optB88-vdW": [3.1, 4.8, 6.0], "RPBE": [2.1, 4.0, 5.3], "range": [1.5, 1.2, 1.0], "range_without_RPBE": [1.1, 0.9, 0.7]}}}, "in_rev-vdW-DF2": {"apart": {"SiH2Cl*": "Si to 1 Si", "Cl*": "Cl to 1 Si", "SiH2*": "Si to 2 Si"}, "along_the_path": {"before": {"eV_against_the_top_on_the_structures_mesh": -0.19, "parting_Si1–Cl4_Å": 2.29, "bonded": "Si to 1 Ni and 1 Si; Cl to 1 Si"}, "top": {"eV_against_the_top_on_the_structures_mesh": 0.0, "parting_Si1–Cl4_Å": 2.72, "bonded": "Si to 1 Ni; Cl to 1 Si"}, "after": {"eV_against_the_top_on_the_structures_mesh": -0.61, "parting_Si1–Cl4_Å": 4.01, "bonded": "Si to 1 Ni and 2 Si; Cl to 1 Si"}}, "at_the_top": {"bonds_to_the_slab_Å": {"Si1–Ni(s)": [2.15], "Cl4–Si(s)": [2.2]}, "own_bonds_Å": {"Si1–H2": 1.5, "Si1–H3": 1.5, "Si1–Cl4": 2.72}, "bader_charge_e": -0.25, "bader_charges_e": {"Si1": 1.72, "H2": -0.64, "H3": -0.63, "Cl4": -0.7}, "work_function_eV": {"clean": 4.92, "with_it": 4.8}, "d_band_centre_of_the_bonded_atoms_when_clean_eV": -2.02, "largest_move_of_a_slab_atom_Å": 0.12, "wavenumbers_cm-1": "141i 64 85 98 263 334 414 494 599 929 2106 2133", "structure_Å": "Si1 0.00 0.00 1.82; H2 1.19 0.70 2.40; H3 -0.64 -0.79 2.92; Cl4 -1.48 2.26 2.18; Ni(s) -0.51 -0.05 -0.28; Si(s) -1.10 2.21 0.01"}}, "run_times": ["a search for a fragment's poses with the learned potential PET-MAD (94 atoms): 225 s on 16 vCPUs (AMD EPYC).", "a search for a step's saddles with the learned potential PET-MAD (94 atoms): 1,307 s on 16 vCPUs (AMD EPYC).", "rev-vdW-DF2 search for a saddle and its ends in our DFT code, with the learned potential PET-MAD choosing the steps (94 atoms): 886 s on 16 vCPUs (AMD EPYC).", "rev-vdW-DF2 relaxation of a slab in our DFT code (90 atoms): 40 s on 16 vCPUs (AMD EPYC).", "rev-vdW-DF2 single point on a slab in our DFT code, with a search for lower electronic states, 3 runs (90 to 94 atoms): 27 to 378 s each on 16 vCPUs (AMD EPYC).", "r²SCAN+rVV10 single point on a slab in our DFT code, with a search for lower electronic states, 2 runs (90 to 94 atoms): 126 to 155 s each on 16 vCPUs (AMD EPYC).", "optB88-vdW single point on a slab in our DFT code, with a search for lower electronic states, 2 runs (90 to 94 atoms): 44 to 71 s each on 16 vCPUs (AMD EPYC).", "RPBE single point on a slab in our DFT code, with a search for lower electronic states, 2 runs (90 to 94 atoms): 29 to 45 s each on 16 vCPUs (AMD EPYC).", "searches for saddles and their ends with a learned potential, and not DFT (94 atoms): 15 s on one shared H100.", "rev-vdW-DF2 force constants of an adsorbate by finite differences in our DFT code (94 atoms): 442 s on 16 vCPUs (AMD EPYC)."]}